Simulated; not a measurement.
{"series": "the passivants of one O vacancy (at O228, a vacancy of O) in a stack of amorphous HfO₂ on amorphous Al₂O₃, by the passivant", "what_changes": "the passivant", "about": "These values are gathered from the members' own records, and the series may have further members that aren't given here. A pair of members is compared in the methods that have both. The methods disagree on it if two put it in opposite orders, each by more than any stated margin, and it's otherwise too close to tell if one is within that margin. Signs are counted likewise. A percentage is null where the mean size is within the margin. Agreement between methods doesn't show that they're right.", "quantities": [{"quantity": "the binding energy against the free atoms or radicals, in eV, with the Fermi level at mid-gap in amorphous HfO₂", "methods_and_checks": ["Plane-wave PAW DFT, with waves that fade out about a cutoff of 510 eV and end at 561, the one k-point (¼, ¼, ¼) and 0.01 eV of Gaussian smearing. The meta-GGA r²SCAN and the screened hybrid HSE06 each relaxed all the atoms, at a fixed lattice. The learned potential PET-MAD proposed the forms. Each defect is in its lowest held charge, and a group such as OH is whole unless a note says otherwise. A layer's band edges are calculated apart, in the same functional on a k-mesh, and lined up by the potential at its inner atoms. They are the bulk material's, and lack a thin layer's confinement, though a monolayer's are those of the lone sheet. A crystal's have r²SCAN's shift from spin–orbit coupling, which nothing else has, and a glass's lie in the tails of its bands. Against 10 measured activation energies of H₂'s reaction with dangling bonds and of the H's loss, with zero-point terms, HSE06 was 0.35 eV off on average (16% of their size). That missed our marks, but beat predicting no change between like cases. The others' mean misses were: HISS 0.36 eV (17%), r²SCAN 0.39 eV (18%). At the Si and Ge of a channel, its barriers counted from H₂ in the gas were on average 0.33 eV too low (21%), and its energies to free an H atom 0.48 eV too high (18%). Some of the measured barriers count from H₂ dissolved in the oxide, which could move that first error by 0.1 eV (6%) either way. Those are all in Si, SiGe, SiC or SiO₂, and no other material's, passivant's or step's energy was checked. r²SCAN's anharmonic X–H stretches were on average 2.6% from 12 measured ones, some of them on free surfaces. That failed our check, as it did no better between like cases than predicting no change. Against 10 measured levels of dangling bonds at Si and SiC under SiO₂, HSE06 was 0.58 eV off on average (28% of the gap). That failed our check, as it did no better between like cases than predicting no change. On Si its +1/0 levels were on average 0.31 eV too low (28%), and its 0/−1 levels 0.13 eV too high (12%). On SiC those of a C adatom over a second-layer C, which may not be the measured centre, were 2.01 eV too high (62%). Against 46 measured levels of main-group defects in bulk crystals, placed in the middle of such stacks' channels, HSE06 gave a value for 43, and was 0.13 eV off on average (7% of the gap). That missed our marks, but beat predicting no change between like cases. Against 24 measured levels of transition metals placed likewise, HSE06 was 0.18 eV off on average (13% of the gap). That passed our check. Against 9 measured levels in insulators, which are less surely assigned, HSE06 gave a value for 7, and was 0.54 eV off on average (8% of the insulator's calculated gap), mostly too low. That missed our marks, but beat predicting no change between like cases. Against 36 measured valence offsets at insulators, HSE06 was 0.73 eV off on average (36% of their size), mostly too low. That missed our marks, but beat predicting no change between like cases. HSE06's isotropic hyperfine couplings were a median of 22% from 9 measured ones. That missed our marks, but beat predicting no change between like cases. For amorphous HfO₂ on amorphous Al₂O₃, the HSE06 barrier for electrons from amorphous HfO₂ into amorphous Al₂O₃, as a mean over its interfaces, is 0.35 eV (126%) under the difference of their measured barriers on Si, and has the opposite sign, so which side's band edge is the higher is probably wrong here."], "members": [{"member": "F", "note": "At mid-gap HSE06 has the charge +2 when bare, and +1 with the passivant.", "HSE06": 5.6, "HISS": 5.63, "r²SCAN": 6.18}, {"member": "H", "note": "At mid-gap HSE06 has the charge +2 when bare, and +3 with the passivant. In HSE06's charge +3 the passivant has left the vacancy's neighbours, and bonds only to O116. That charge's energies and levels are those of the open vacancy with the passivant beside it. In HSE06's charge +2 the passivant has left the vacancy's neighbours, and bonds only to O116. That charge's energies and levels are those of the open vacancy with the passivant beside it. ", "HSE06": 2.7, "HISS": 2.89, "r²SCAN": 2.72}], "agreement": {"margin": 0.05, "all methods": {"on_each_member's_sign": {"agree": 2, "disagree": 0}, "on_each_pair's_order": {"agree": 1, "disagree": 0}}, "HISS against HSE06": {"on_each_member's_sign": {"agree": 2, "disagree": 0}, "on_each_pair's_order": {"agree": 1, "disagree": 0}, "mean_difference": 0.11, "mean_absolute_difference_as_percent_of_the_mean_size": 2.7, "mean_absolute_difference_in_changes_between_members_as_percent_of_their_mean_size": 5.5}, "r²SCAN against HSE06": {"on_each_member's_sign": {"agree": 2, "disagree": 0}, "on_each_pair's_order": {"agree": 1, "disagree": 0}, "mean_difference": 0.3, "mean_absolute_difference_as_percent_of_the_mean_size": 7.2, "mean_absolute_difference_in_changes_between_members_as_percent_of_their_mean_size": 19.3}}}, {"quantity": "the energy that passivation takes up, in eV, with atoms exchanged with their elements and the Fermi level at mid-gap in amorphous HfO₂", "methods_and_checks": ["Plane-wave PAW DFT, with waves that fade out about a cutoff of 510 eV and end at 561, the one k-point (¼, ¼, ¼) and 0.01 eV of Gaussian smearing. The meta-GGA r²SCAN and the screened hybrid HSE06 each relaxed all the atoms, at a fixed lattice. The learned potential PET-MAD proposed the forms. Each defect is in its lowest held charge, and a group such as OH is whole unless a note says otherwise. A layer's band edges are calculated apart, in the same functional on a k-mesh, and lined up by the potential at its inner atoms. They are the bulk material's, and lack a thin layer's confinement, though a monolayer's are those of the lone sheet. A crystal's have r²SCAN's shift from spin–orbit coupling, which nothing else has, and a glass's lie in the tails of its bands. Against 10 measured activation energies of H₂'s reaction with dangling bonds and of the H's loss, with zero-point terms, HSE06 was 0.35 eV off on average (16% of their size). That missed our marks, but beat predicting no change between like cases. The others' mean misses were: HISS 0.36 eV (17%), r²SCAN 0.39 eV (18%). At the Si and Ge of a channel, its barriers counted from H₂ in the gas were on average 0.33 eV too low (21%), and its energies to free an H atom 0.48 eV too high (18%). Some of the measured barriers count from H₂ dissolved in the oxide, which could move that first error by 0.1 eV (6%) either way. Those are all in Si, SiGe, SiC or SiO₂, and no other material's, passivant's or step's energy was checked. r²SCAN's anharmonic X–H stretches were on average 2.6% from 12 measured ones, some of them on free surfaces. That failed our check, as it did no better between like cases than predicting no change. Against 10 measured levels of dangling bonds at Si and SiC under SiO₂, HSE06 was 0.58 eV off on average (28% of the gap). That failed our check, as it did no better between like cases than predicting no change. On Si its +1/0 levels were on average 0.31 eV too low (28%), and its 0/−1 levels 0.13 eV too high (12%). On SiC those of a C adatom over a second-layer C, which may not be the measured centre, were 2.01 eV too high (62%). Against 46 measured levels of main-group defects in bulk crystals, placed in the middle of such stacks' channels, HSE06 gave a value for 43, and was 0.13 eV off on average (7% of the gap). That missed our marks, but beat predicting no change between like cases. Against 24 measured levels of transition metals placed likewise, HSE06 was 0.18 eV off on average (13% of the gap). That passed our check. Against 9 measured levels in insulators, which are less surely assigned, HSE06 gave a value for 7, and was 0.54 eV off on average (8% of the insulator's calculated gap), mostly too low. That missed our marks, but beat predicting no change between like cases. Against 36 measured valence offsets at insulators, HSE06 was 0.73 eV off on average (36% of their size), mostly too low. That missed our marks, but beat predicting no change between like cases. HSE06's isotropic hyperfine couplings were a median of 22% from 9 measured ones. That missed our marks, but beat predicting no change between like cases. For amorphous HfO₂ on amorphous Al₂O₃, the HSE06 barrier for electrons from amorphous HfO₂ into amorphous Al₂O₃, as a mean over its interfaces, is 0.35 eV (126%) under the difference of their measured barriers on Si, and has the opposite sign, so which side's band edge is the higher is probably wrong here."], "members": [{"member": "F", "note": "At mid-gap HSE06 has the charge +2 when bare, and +1 with the passivant.", "HSE06": -4.83, "HISS": -4.98, "r²SCAN": -5.32}, {"member": "H", "note": "At mid-gap HSE06 has the charge +2 when bare, and +3 with the passivant. In HSE06's charge +3 the passivant has left the vacancy's neighbours, and bonds only to O116. That charge's energies and levels are those of the open vacancy with the passivant beside it. In HSE06's charge +2 the passivant has left the vacancy's neighbours, and bonds only to O116. That charge's energies and levels are those of the open vacancy with the passivant beside it. ", "HSE06": -0.43, "HISS": -0.63}]}]}